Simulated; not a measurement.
{"formula": "GeSi", "space_group": "P6_3mc", "property": "electronic permittivity and Born charges", "method": {"name": "HSE06 perturbation theory, with the ions held, on the structure from r²SCAN", "program": "dft", "known_error": "In our tests of HSE06 on 19 crystals without moments, the electronic permittivity was typically 2% from the measured one, and at worst 35% too low."}, "notes": ["The indices and the reflectance, at normal incidence, hold well below the gap and above the vibrations, and the polarisability is by Clausius and Mossotti's relation. A single permittivity is a mean over directions, and the single index and the reflectance follow from the mean electronic permittivity. The principal indices are listed lowest first, and the birefringence is their spread.", "Tensors have x along a and y in the plane of a and b, and a Born tensor is that of the atom at its site's listed position, with a row for each direction of the field.", "The structure's stability wasn't tested in HSE06."], "caution": "Some of these results are doubtful; see the notes after them.", "values": {"electronic_permittivity": 12.0, "refractive_index": 3.47, "principal_refractive_indices": [3.425, 3.425, 3.558], "birefringence": 0.134, "reflectance_below_the_gap": 0.305, "electronic_polarisability_Å3_per_formula_unit": 8.0, "electronic_permittivity_tensor": [[11.7, 0, 0], [0, 11.7, 0], [0, 0, 12.7]], "born_charges_e": [{"site": "Ge", "mean": -0.09, "tensor": [[-0.09, 0, 0], [0, -0.09, 0], [0, 0, -0.1]]}, {"site": "Si", "mean": 0.09, "tensor": [[0.09, 0, 0], [0, 0.09, 0], [0, 0, 0.1]]}]}, "structure": {"cell": {"a": 3.905, "c": 6.454}, "sites": [["Ge", "2b", "1/3", "2/3", 0], ["Si", "2b", "1/3", "2/3", 0.374]], "relaxed_in": "r²SCAN", "starting_structure": "a calculated one from the Materials Project"}, "ground_state": {"method": "r²SCAN", "program": "dft", "energy_above_hull_meV_per_atom": 28, "magnetic_order": "none"}, "notes_on_the_results": {"notes": ["Where the gap without exact exchange is narrow or closed, as it is here, HSE06's electronic permittivity can be far off.", "The remaining notes are on the crystal's structure and ground state.", "Another structure of this formula, one from the Materials Project in space group P2_1, lies 19 meV per atom below the crystal.", "At its size, the gap in r²SCAN is typically 20 to 40% too narrow, by our tests, and can be under half the real one."]}, "run_times": {"this_property": ["HSE06 single point (4 atoms, 144 k-points): 11 s on 16 vCPUs (AMD EPYC).", "HSE06 DFPT permittivity and Born charges with their ground state (4 atoms, 144 k-points, 1,568-point k-mesh for the field's response in a reduced basis, 18-point k-mesh for the exact exchange in that response): 4.3 min on 16 vCPUs (AMD EPYC).", "Together these used 73 vCPU-minutes."]}}